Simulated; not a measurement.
{"material": "amorphous Si₉₀La₁₀ oxide", "nominal_atomic_percent": {"La": 3.39, "O": 66.1, "Si": 30.51}, "how_its_cells_were_made": "The learned potential PET-MAD-S 1.6 cooled 6 melts of about 100 atoms (starting temperature 4100 to 4500 K) at 91 to 99 K/ps, with its pressure corrected to DFT's, to 45% of their starting temperature, and then to 300 K in a few ps. VASP, in r²SCAN+rVV10 without spin, then relaxed each glass's atoms and volume at 0 K. Springs kept the hot anions from pairing. So fast a quench leaves more disorder than a real glass has, and the composition may really crystallise or unmix.", "cell": "Number 5 of 6. One cell's values scatter about the glass's.", "atoms_in_the_cell": {"La": 4, "O": 68, "Si": 31}, "structure": {"method": "A learned potential's quench, last relaxed in r²SCAN+rVV10 by our DFT code.", "cubic_cell_side_angstrom": 11.466, "positions_angstrom": {"La": [[6.79, 2.03, 1.49], [8.83, 0.2, 3.99], [1.94, 6.72, 10.52], [1.57, 3.04, 8.9]], "O": [[5.42, 1.49, 11.2], [10.05, 10.49, 5.58], [2.28, 11.41, 0.52], [8.25, 7.39, 2.29], [4.26, 10.34, 4.75], [3.55, 1.36, 2.46], [7.08, 1.99, 3.98], [7.98, 3.82, 8.24], [0.85, 2.11, 5.46], [6.57, 10.17, 5.87], [9.75, 0.1, 8.58], [6.88, 11.41, 2.31], [0.56, 0.78, 7.59], [7.19, 6.62, 6.93], [6.12, 9.2, 3.35], [6.81, 9.17, 0.9], [4.43, 3.78, 10.41], [2.33, 10.59, 2.99], [11.32, 9.66, 7.8], [0.55, 11.26, 9.93], [7.76, 3.71, 10.97], [4.56, 6.29, 7.33], [0.83, 4.51, 10.58], [8.02, 1.48, 7.01], [9.16, 8.4, 6.76], [5.13, 1.49, 5.81], [4.74, 11.07, 7.58], [9.73, 5.82, 6.66], [0.06, 1.35, 0.59], [11.45, 10.15, 0.7], [5.35, 7.9, 5.44], [7.25, 10.82, 8.37], [11.26, 8.64, 2.87], [8.92, 7.01, 8.89], [11.21, 2.53, 3.09], [8.05, 1.59, 9.64], [2.95, 1.74, 9.95], [0.04, 8.09, 5.74], [3.56, 3.76, 1.49], [9.08, 8.24, 11.32], [10.05, 5.82, 10.88], [1.84, 11.07, 5.53], [2.41, 8.62, 4.78], [9.08, 1.64, 1.83], [5.07, 2.04, 8.5], [2.14, 6.41, 6.13], [5.81, 8.65, 7.89], [10.87, 11.32, 3.04], [5.87, 4.61, 0.97], [4.79, 3.22, 3.82], [11.34, 4.43, 4.9], [9.14, 9.82, 1.96], [2.46, 4.98, 8.3], [1.21, 7.29, 1.1], [8.25, 4.9, 1.74], [1.12, 6.64, 3.76], [9.16, 3.44, 5.83], [2.15, 3.42, 3.66], [10.51, 3.66, 0.9], [7.45, 6.3, 10.98], [2.89, 1.54, 7.04], [3.81, 6.06, 0.07], [10.08, 3.41, 9.77], [8.99, 5.54, 4.17], [2.55, 7.59, 8.51], [6.54, 3.57, 5.99], [4.53, 10.49, 1.55], [10.57, 6.17, 2.19]], "Si": [[8.3, 8.63, 1.24], [4.34, 4.61, 0.33], [10.76, 4.36, 10.96], [4.5, 2.16, 10.08], [0.73, 11.43, 0.07], [0.38, 7.19, 2.42], [2.68, 10.15, 4.5], [1.39, 7.42, 5.14], [10.78, 10.01, 2.17], [10.57, 2.2, 1.62], [11.28, 11.1, 8.5], [5.88, 2.57, 4.86], [2.92, 6.36, 7.56], [10.53, 9.21, 6.39], [3.48, 2.95, 2.87], [1.55, 0.94, 6.31], [9.05, 6.02, 2.63], [7.87, 3.11, 6.77], [8.73, 6.95, 7.28], [7.33, 5.0, 0.42], [8.47, 3.15, 9.63], [6.09, 10.18, 7.45], [6.04, 10.1, 1.99], [8.26, 0.59, 8.37], [4.49, 1.18, 7.26], [5.71, 7.32, 6.92], [8.89, 6.88, 10.47], [9.84, 4.85, 5.36], [3.19, 11.35, 1.85], [5.56, 9.38, 4.83], [0.66, 3.16, 4.24]]}}, "density": {"method": "The volume that VASP's r²SCAN+rVV10 gave after the learned potential's quench.", "known_error": "It was 4% from the measured density (root mean square) in 45 oxide glasses and dense films.", "g_per_cm3": 2.77}, "thermal_conductivity": {"method": "Calculated by the harmonic theory of Allen and Feldman, in r²SCAN+rVV10 without spin, by our plane-wave PAW DFT code. That relaxed the cell's atoms again at its volume, to 0.003 eV/Å, and found its force constants by perturbation theory, at 500 eV and Γ. They were interpolated to 4×4×4 wavevectors, with the long-ranged forces of the Born charges. A mode's diffusivity sums its couplings to the others by the heat flux, and we gave that sum's delta function a Gaussian's standard deviation of 1.4 meV, which is four spacings of the lower half of the modes. The modes have Bose–Einstein statistics, and the structure is frozen at every temperature. Anharmonicity, the long free paths of sound waves, any electrons' heat and a film's interfaces are left out.", "known_error": "It usually reads low, and it failed its check on films. For about 55 bulk oxide glasses at room temperature, it gave a median 0.8 of the measured value, and 0.65 to 1.1 for eight in ten. About a quarter of those were measured as diffusivities, which we multiplied by our own heat capacities. For 19 oxide and nitride films the median was 0.8 too, but that range was 0.5 to 1.6, and it predicted the changes between one laboratory's films no better than assuming none. In–Zn and In–Ga–Zn oxides read 0.45 to 0.75, and no oxide of Hf or Zr could be checked. Other temperatures are nearly unchecked, and the cold values can be much lower still, as Si₃N₄'s was at 100 K.", "at_300_k_w_per_m_k": 0.854, "along_x_y_and_z_at_300_k_w_per_m_k": [0.862, 0.726, 0.974], "by_temperature_w_per_m_k": {"100 K": 0.439, "150 K": 0.599, "200 K": 0.711, "250 K": 0.792, "300 K": 0.854, "400 K": 0.94, "500 K": 0.995, "600 K": 1.03}}, "dielectric_response": {"method": "Perturbation theory in r²SCAN+rVV10 by our DFT code, on a shifted 2×2×2 mesh, with the ions' part from the harmonic modes at Γ. One soft mode can dominate that part in a cell.", "known_error": "These weren't themselves checked against measurements. In 356 oxide cells both constants were a median 2% above those of a method in VASP, whose static constant erred by about 25% against measured oxides. That one was 1.6 to 1.8 times too high for five of nine films with much La or Zr, and only 0.4 to 0.6 of the four highest measured constants, those of Nb₂O₅, SrTa₂O₆, LaLuO₃ and a bismuth borate.", "electronic_dielectric_constant": 2.38, "static_dielectric_constant": 5.86, "mean_born_charges_e": {"La": 3.72, "O": -1.71, "Si": 3.27}}, "run_times": ["r²SCAN+rVV10 relaxation, perturbation theory with a field and Allen–Feldman sums in our DFT code (103 atoms): 487 s on 16 vCPUs (AMD EPYC)."]}